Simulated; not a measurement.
{"formula": "Zr3Ti2Au3", "space_group": "P6_3/mcm", "property": "Mössbauer parameters", "of": {"nucleus": "197Au"}, "method": {"name": "r²SCAN", "program": "dft", "known_error": "Those of linear gold(I) were 11 to 38% too small, and those of square-planar gold(III) up to 1.9 mm/s off, most of all where the measured one is near zero. These runs use the DFT code's usual PAW data, as the ground state did."}, "notes": ["The hyperfine field rests on the calculated magnetic order, leaves out its orbital and dipolar parts, which can be as large, and isn't given as a value. It has hardly been tested at this nucleus, and may be several times off.", "Spin–orbit coupling is left out, which can move the gradients at and beside Au. In our tests it moved some heavy elements' by next to nothing, and Bi's in Bi₂Se₃ by over half.", "The gradients are those of the magnetic state, whose order, uneven filling of the orbitals or slight distortion can give a site a gradient or an asymmetry that the structure's symmetry forbids.", "The line was fitted to shifts from −1.47 to +2.45 mm/s, so one outside that range may be further off."], "caution": "The crystal's structure or ground state is in some doubt; see the notes after the results.", "values": {"sites": {"Au": {"isomer_shift_mm_per_s": null, "quadrupole_splitting_mm_per_s": 2.29, "Vzz_1e21_V_per_m2": 20.7, "asymmetry": 0.51, "Vzz_axis": "along c", "contact_hyperfine_field_T": null}}}, "structure": {"cell": {"a": 8.332, "c": 5.126}, "sites": [["Zr", "6g", 0.2479, 0, 0.25], ["Ti", "4d", "1/3", "2/3", 0], ["Au", "6g", 0.5967, 0, 0.25]], "relaxed_in": "r²SCAN", "starting_structure": "a guess, made by putting other elements into another crystal's structure, and relaxing or resizing it with learned potentials"}, "ground_state": {"method": "r²SCAN", "program": "dft", "energy_above_hull_meV_per_atom": 12, "magnetic_order": "ferromagnetic"}, "notes_on_the_results": {"notes": ["The parameters are for atoms at rest. Velocities are for the γ ray of 77.3 keV. The splitting has the sign of eQVzz, for the ground level's tabulated quadrupole moment Q of +547 mb (Stone, IAEA, INDC(NDS)-0833, 2021).", "At Au the isomer shift comes out as +5.94 mm/s.", "At Au the calculation gives a contact hyperfine field of −35.1 T, counted as positive along the crystal's net spin moment.", "By Löwdin's projections in the DFT code, Au's d orbitals hold 9.46 electrons, and dxy + dx²−y² − (dxz + dyz)/2 − dz² is −0.01, with z along the axis of Vzz. These counts move charge from anions to cations, so they compare only between sites with like neighbours, and to about 0.03 electron. A positive imbalance makes Vzz more positive, but uneven p orbitals, which aren't counted, often outweigh it.", "The isomer shift is against a source in Pt, from the density at the nucleus by a straight line that is fitted to the measured shifts of 12 sites. It misses those by nearly a fifth of their range, so the shift isn't given as a value.", "The remaining notes are on the crystal's structure and ground state.", "DFT often gives a metal weak moments that the real one lacks, so this one's may not be real."]}, "run_times": {"this_property": ["r²SCAN single point with electric field gradients (16 atoms, 832 k-points, spin-polarised): 56 s on 16 vCPUs (Intel Xeon).", "r²SCAN single point with electric field gradients on a coarser k-mesh as a check (16 atoms, 360 k-points, spin-polarised): 5.4 min on 4 vCPUs (Intel Xeon).", "r²SCAN single point (16 atoms, 360 k-points, spin-polarised): 74 s on 16 vCPUs (Intel Xeon).", "Together these used 56 vCPU-minutes."]}}